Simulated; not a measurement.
{"formula": "TlSr2Al2F11", "space_group": "I4/mmm", "property": "relaxed structure and formation energy", "method": {"name": "r²SCAN", "program": "our DFT code", "known_error": "On oxides and halides in our tests, it missed measured formation enthalpies by 0.07 eV per atom and volumes by 1% on average. Its competing phases and elements may have used any of our builds. Put on one zero, their energies agreed within 0.13 meV per atom in nine of ten, but about one magnetic run in fifty ended in another state."}, "notes": ["A learned potential took the relaxation's first steps, and DFT finished it. No distortion of lower symmetry was looked for, except any that an order of spins or orbitals brings, so the crystal may be unstable against one.", "The values with spin–orbit coupling rest on a further run, with no atom moved. All the others leave it out. In our tests on six compounds, our DFT code and VASP differed by 0.01 eV per atom on average in the coupling's effect on the formation energy.", "The hull is built from a list of measured and predicted phases of these elements, in the same method. Most of those were relaxed by a learned potential and then loosely by DFT, which in a few left the potential's cell as it was.", "Without spin–orbit coupling, which lowers free atoms of Tl, Pb, Bi and Po, the cohesive energy is too high.", "A label such as F1 counts that element's sites, in the structure's order.", "The formation energy is relative to hcp Tl, fcc Sr (ferromagnetic in r²SCAN, unlike the real metal; the moments lower that metal by about 8 meV per Sr atom), fcc Al and F₂ molecules.", "Our list of phases has no other structure of this formula, so none was compared.", "Without spin–orbit coupling, the gap in r²SCAN of a halide of Tl or Pb is typically about 10% too narrow.", "With spin–orbit coupling a gap in r²SCAN is usually too narrow, so it needn't be nearer the real one than the gap without."], "values": {"formation_energy_eV_per_atom": -3.784, "energy_above_hull_meV_per_atom": 9, "cohesive_energy_eV_per_atom": 5.19, "band_gap_eV": 6.39, "gap_is_direct": false, "least_direct_gap_eV": 6.41, "density_g_per_cm3": 4.65, "volume_Å3_per_atom": 14.35, "magnetic_order": "none", "formation_energy_with_spin_orbit_eV_per_atom": -3.771, "band_gap_with_spin_orbit_eV": 6.04, "least_direct_gap_with_spin_orbit_eV": 6.06, "dimensions_of_bonding": 3, "is_polar": false, "nearest_neighbours_Å": {"Al–F": 1.79, "Sr–F": 2.62, "Tl–F": 2.92}, "neighbours": {"Tl": "8 F at 2.92 Å [TlF₈ cube]", "Sr": "12 F (8 at 2.62 and 4 at 2.83 Å) [distorted SrF₁₂ cuboctahedron]", "Al": "6 F (1 at 1.79, 4 at 1.80 and 1 at 1.82 Å) [AlF₆ octahedron, angles 86 to 94°]", "F1": "2 Al at 1.79 Å (180° apart)", "F2": "1 Al at 1.82 Å and 4 Sr at 2.83 Å", "F3": "1 Al at 1.80 Å, 2 Sr at 2.62 Å and 1 Tl at 2.92 Å"}, "shortest_distances_of_other_pairs_Å": {"Sr–Al": 3.35, "Al–Al": 3.58}, "lowest_mixture_of_other_formulas": [{"formula": "SrAlF5", "space_group": "P2_1/c", "share_of_atoms": 0.438, "formation_energy_eV_per_atom": -4.056, "structure_is_from": "the Materials Project"}, {"formula": "TlAlF4", "space_group": "C2/c", "share_of_atoms": 0.375, "formation_energy_eV_per_atom": -3.263, "structure_is_from": "the Materials Project"}, {"formula": "SrF2", "space_group": "Fm-3m", "share_of_atoms": 0.188, "formation_energy_eV_per_atom": -4.24, "structure_is_from": "the Materials Project"}], "energy_above_that_mixture_meV_per_atom": 9}, "structure": {"cell": {"a": 5.658, "c": 14.346}, "sites": [["Tl", "2a", 0, 0, 0], ["Sr", "4d", 0, 0.5, 0.25], ["Al", "4e", 0, 0, 0.3754], ["F", "2b", 0, 0, 0.5], ["F", "4e", 0, 0, 0.2484], ["F", "16m", 0.2242, 0.2242, 0.3672]], "relaxed_in": "r²SCAN", "before_relaxation": {"source": "a calculated one, made by putting other elements into a structure from the Materials Project or the Crystallography Open Database and relaxing it with the learned potential PET-OMat", "space_group": "I4/mmm", "cell": {"a": 5.759, "c": 14.571}, "sites": [["Tl", "2a", 0, 0, 0], ["Sr", "4d", 0, 0.5, 0.25], ["Al", "4e", 0, 0, 0.3754], ["F", "2b", 0, 0, 0.5], ["F", "4e", 0, 0, 0.2488], ["F", "16m", 0.2231, 0.2231, 0.367]]}}, "notes_on_the_results": {"notes": ["Through its 8 F, Tl shares edges with 8 Sr, and corners with 8 Al. Through its 12 F, Sr shares faces with 4 Sr and 4 Al, edges with 4 Tl, and corners with 4 Sr. Through its 6 F, Al shares faces with 4 Sr, and corners with 4 Tl and 1 Al (Al–F–Al 180°).", "No moments survive from a start with parallel spins.", "The band gap is indirect, from the zone-boundary point k = (0.5, 0.5, 0.5) to a point near k = (0.47, 0, 0). The least direct gap lies at the zone-boundary point k = (0.5, 0, 0.5). Here k is in the reciprocal axes of the conventional cell."]}, "run_times": {"relaxation_and_ground_state": ["The learned potential PET-MAD, first guess at the structure, which DFT may not use (16 atoms): 10 s on 4 vCPUs (AMD EPYC).", "Our DFT code, r²SCAN single point, 2 runs (16 atoms): 11 s (32 k-points) and 13 s (36 k-points, spin-polarised) on 4 vCPUs (Intel Xeon).", "Our DFT code, r²SCAN relaxation (16 atoms, 36 k-points, 7 steps): 20 s on 4 vCPUs (Intel Xeon).", "Our DFT code, r²SCAN relaxation (16 atoms, 200 k-points, 2 steps): 10 s on 16 vCPUs (Intel Xeon).", "Our DFT code, r²SCAN single point with band energies, 3 runs (16 atoms, 36 k-points): from 6 s (bands at 15 k-points) to 18 s (bands at 39 k-points) on 4 vCPUs, summing to 31 s.", "Our DFT code, r²SCAN+SOC single point with band energies, 2 runs (16 atoms, 32 k-points): 13 s (bands at 10 k-points) and 14 s (with a search for the band edges over many further k-points) on 16 vCPUs (Intel Xeon).", "Together these used 16 vCPU-minutes."]}}